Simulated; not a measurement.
{"film": "amorphous Ga–Zn oxide (Ga:Zn = 5:1)", "defect": "an oxygen vacancy", "method": "Plane-wave PAW DFT in VASP 6.6.1, with the potentials In_d, Ga_d_GW, Zn, O and H, at 450 eV, in a periodic amorphous cell of about 72 metal atoms, made self-consistent at the one k-point (¼, ¼, ¼). Each run begins with a rough one in PBEsol, which in a charged cell gives a BRMIX warning, as it starts from neutral atoms. Every run is a single point at a structure that r²SCAN relaxed in our DFT code, in a cell that a learned potential had quenched. A defect's structure is a minimum from a search about one site. It needn't be the lowest there, nor its charge the stable one. The cell has one defect for about 100 O, and a uniform background cancels any charge. Its O are matched to the perfect film's by the least movement, which also names any vacant site, and a distance from the defect is from the nearest of that site and its H. The O K edge is the absorption of X-rays by one O's 1s electron, in the dipole approximation, as the mean of three polarisations. The cell is made self-consistent, without spin, with a whole 1s electron or half of one taken from that O and from the cell, in the meta-GGA r²SCAN or LAK. With that density held, the empty levels are found at four special k-points. A line's energy is its level, plus the cost in total energy of the whole hole in the same functional, plus one constant for each method, which puts crystalline ZnO's highest peak at 537.6 eV, the median of seven published spectra, which span 1.1 eV. Lines are Gaussians, 1 eV wide at half height, and there are no vibrations or excitations of a second electron. Everything is for 528 to 548 eV. The edge is where the cross-section first reaches 0.25 Mb, the mean energy is weighted by it, and a peak is a maximum that stands out by 3% of the highest. An initial-state shift is the depth of r²SCAN's 1s level with no hole, less the mean in the perfect cell. For that, the levels of the half of the atoms that lie furthest from the defect are aligned with the perfect cell's. The O is the hydroxyl's, or at a vacancy the one within 4 Å whose level the vacancy changes most, up or down. It's compared with the O at the same site of the perfect film. A film's spectrum would be the mean over all its O. The initial-state shifts aren't corrected for the charged defect's periodic images or background. In, Ga and Zn count as bonded to O within 2.65, 2.35 and 2.5 Å, and to H within 2.45, 2.2 and 2.25, and H to O within 1.3.", "film's_making": "The film is modelled by 8 cubic, periodic and stoichiometric cells of 174 atoms, with no surface and no hydrogen of their own. A learned potential cooled each from a melt, at 10 K/ps from 1,900 to 700 K, at no pressure. r²SCAN relaxed the cells to zero pressure, though a cube keeps a shear stress of about 1 GPa, and aged them: it put a vacancy (neutral, and +2) or a proton at each O, or a hydride beside each metal atom, relaxed, undid that and relaxed again, and kept any form that was over 0.04 eV lower with no O–O or metal–metal bond. A wider search can still find lower ones. A sputtered or ALD film isn't made so, and its structure may differ.", "known_errors": "At three sites in r²SCAN with a whole hole, a 3×3×3 mesh in place of the four k-points changed the cross-section by 1% on average, and moved the edge and peaks by at most 0.1 eV, though a faint peak can come or go. No larger cell was tried, and no second code has repeated a spectrum.", "lab_check": "Six measured peaks of crystalline β-Ga₂O₃, In₂O₃ and Mg(OH)₂ were compared with our nearest ones. On the scale that we had fixed beforehand, from the highest peaks of ZnO and MgO, r²SCAN's with a whole hole were 1.0 eV off on average, or 30% of the peaks' spacing, which misses our bar of 15%. That matched different peaks of MgO, so after seeing the spectra we set the scale here on ZnO alone. On it the miss is 0.5 eV (15%) with a whole hole in either functional, which is no fresh test. Half a hole does as well on the oxides, but gives no separate first peak in the hydroxide. The heights weren't checked, and we found no measured spectrum of a film like these or of a defect.", "series": "O K edges: oxygen vacancies in amorphous Ga–Zn oxide (Ga:Zn = 5:1)", "cell": {"name": "cell 1, site 154", "atoms_with_no_defect": "Ga60 Zn12 O102", "side_Å": 12.77, "film's_density_g/cm³": 5.2}, "charge": "+2", "metals_about_the_vacant_site_in_the_perfect_film": "Ga3", "atoms_within_4_Å_of_the_defect_or_described_below,_by_their_numbers_in_this_cell,_xyz_in_Å": "the vacant site: 0.00 0.00 0.00; Ga 50: -0.55 -0.79 2.04; Ga 53: 0.62 -1.74 -1.41; O 105: -1.18 -1.29 -1.75; O 74: 0.31 0.79 2.36; O 137: -2.58 0.30 0.29; Ga 31: -2.48 -1.39 -0.44; O 125: -1.70 -2.12 1.09; O 169: 0.54 -2.90 0.00; O 130: 2.15 -0.87 -1.85; Ga 19: -2.23 1.95 -0.52; O 117: -1.33 2.76 0.83; Zn 70: 0.22 2.73 1.88; O 123: 0.61 -2.04 2.69; O 96: -1.48 2.11 -2.27; O 72: -2.14 -0.51 3.00; O 163: 3.08 -2.11 0.59; O 75: 2.83 0.25 2.54; Ga 1: 1.77 -3.03 1.59; O 152: 2.97 2.49 -0.02; O 109: 1.19 1.98 -3.16", "about_this_form": ["The perfect film here is a lower form of the cell, to which the search for this defect led.", "The film doesn't go back once this defect is undone, so its changes include a lasting rearrangement."], "O": "atom 125", "is": "the most changed O within 4 Å", "neighbours_(and_how_many_O_each_metal_has)": "Ga at 1.87 Å (4 O), Ga at 1.96 Å (5 O), Ga at 2.00 Å (4 O), Ga at 2.25 Å (5 O)", "from_the_defect_Å": 2.92, "in_the_perfect_film": "Ga at 1.83 Å (4 O), Ga at 1.89 Å (5 O), Ga at 1.98 Å (5 O)", "moved_from_there_Å": 0.27, "initial-state_shift_in_r²SCAN_eV": 0.94, "of_which_the_change_from_the_perfect_film_eV": 0.83, "absorption_in_the_perfect_film": {"cross-section_in_Mb_at_every_0.5_eV_from_528_eV": {"r²SCAN, whole hole": "0.00 0.00 0.00 0.00 0.00 0.00 0.00 0.01 0.04 0.11 0.24 0.44 0.76 1.02 1.07 0.99 0.92 1.02 1.08 0.90 0.71 0.70 0.76 0.79 0.83 0.86 0.82 0.70 0.58 0.50 0.45 0.40 0.33 0.30 0.27 0.26 0.27 0.26 0.25 0.25 0.26", "r²SCAN, half a hole": "0.00 0.00 0.00 0.00 0.00 0.00 0.00 0.02 0.06 0.12 0.21 0.37 0.61 0.79 0.87 0.88 0.88 1.03 1.19 1.05 0.91 0.96 0.99 0.97 0.96 1.01 1.05 0.97 0.87 0.77 0.66 0.53 0.44 0.37 0.34 0.35 0.34 0.31 0.30 0.31 0.31", "LAK, whole hole": "0.00 0.00 0.00 0.00 0.00 0.00 0.00 0.01 0.05 0.12 0.24 0.43 0.73 0.95 0.99 0.97 0.98 1.06 1.00 0.79 0.67 0.69 0.74 0.74 0.76 0.81 0.80 0.70 0.58 0.50 0.45 0.39 0.33 0.29 0.26 0.25 0.25 0.25 0.25 0.25 0.26"}, "peaks_in_eV_(and_Mb)": {"r²SCAN, whole hole": "534.8 (1.07), 536.9 (1.08), 540.5 (0.86)", "r²SCAN, half a hole": "537.0 (1.19), 540.9 (1.05)", "LAK, whole hole": "536.6 (1.07), 540.7 (0.82)"}, "edge_eV": {"r²SCAN, whole hole": 533.05, "r²SCAN, half a hole": 533.18, "LAK, whole hole": 533.04}, "mean_energy_eV": {"r²SCAN, whole hole": 538.88, "r²SCAN, half a hole": 539.43, "LAK, whole hole": 538.9}}, "absorption_with_the_defect": {"cross-section_in_Mb_at_every_0.5_eV_from_528_eV": {"r²SCAN, whole hole": "0.00 0.00 0.00 0.00 0.00 0.00 0.00 0.04 0.17 0.28 0.42 0.70 0.83 0.83 0.85 0.91 0.91 0.96 1.10 0.91 0.62 0.57 0.66 0.71 0.74 0.76 0.78 0.75 0.63 0.54 0.52 0.52 0.48 0.44 0.38 0.31 0.26 0.25 0.27 0.29 0.27", "r²SCAN, half a hole": "0.00 0.00 0.00 0.00 0.00 0.00 0.01 0.05 0.17 0.31 0.45 0.63 0.77 0.78 0.76 0.81 0.84 0.97 1.21 1.14 0.85 0.78 0.85 0.87 0.85 0.90 0.97 0.95 0.82 0.73 0.71 0.67 0.64 0.59 0.49 0.38 0.33 0.33 0.35 0.34 0.32", "LAK, whole hole": "0.00 0.00 0.00 0.00 0.00 0.00 0.01 0.08 0.23 0.28 0.43 0.66 0.73 0.73 0.78 0.89 0.97 1.06 1.05 0.76 0.57 0.57 0.64 0.67 0.71 0.73 0.75 0.73 0.62 0.52 0.51 0.51 0.48 0.43 0.36 0.30 0.27 0.26 0.27 0.29 0.28"}, "peaks_in_eV_(and_Mb)": {"r²SCAN, whole hole": "537.0 (1.10), 541.0 (0.78)", "r²SCAN, half a hole": "537.1 (1.23), 541.2 (0.98)", "LAK, whole hole": "536.7 (1.10), 541.2 (0.75)"}, "edge_eV": {"r²SCAN, whole hole": 532.31, "r²SCAN, half a hole": 532.29, "LAK, whole hole": 532.12}, "mean_energy_eV": {"r²SCAN, whole hole": 538.94, "r²SCAN, half a hole": 539.37, "LAK, whole hole": 538.95}}, "change_from_the_perfect_film_eV": {"edge": {"r²SCAN, whole hole": -0.74, "r²SCAN, half a hole": -0.89, "LAK, whole hole": -0.92}, "mean energy": {"r²SCAN, whole hole": 0.06, "r²SCAN, half a hole": -0.05, "LAK, whole hole": 0.05}}, "run_times": ["r²SCAN ground state, with core levels and field gradients, in VASP, 2 runs (173 to 174 atoms): 597 to 809 s each on 16 vCPUs (AMD EPYC).", "r²SCAN single point with a core hole, and its absorption at that density, in VASP, 2 runs (173 to 174 atoms): 2,226 to 2,540 s each on 16 vCPUs (AMD EPYC, Intel Xeon).", "r²SCAN single point with half a core hole, and its absorption at that density, in VASP, 2 runs (173 to 174 atoms): 1,658 to 1,834 s each on 16 vCPUs (Intel Xeon).", "LAK single point with a core hole, and its absorption at that density, in VASP, 2 runs (173 to 174 atoms): 2,098 to 2,101 s each on 16 vCPUs (AMD EPYC).", "LAK ground state, with core levels and field gradients, in VASP, 2 runs (173 to 174 atoms): 651 to 793 s each on 16 vCPUs (AMD EPYC, Intel Xeon)."]}